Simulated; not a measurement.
{"formula": "K8Au6O", "space_group": "R-3", "property": "orbital make-up of the electronic states", "method": {"name": "r²SCAN, with Löwdin's projections of the states", "program": "our DFT code", "known_error": "In our tests on 61 crystals, our DFT code and VASP agreed within 0.05 eV on a centre and 1 point on a share nine times in ten, but another choice of orbitals often changes a share by 10 to 60% of itself, and typically moves a centre by 0.1 eV, or by 0.3 for an early metal's d and 0.7 for a metal's p."}, "notes": ["Our DFT code projects the states on free atoms' orbitals, made orthogonal by Löwdin's method, and our own script averages over energy, so counts and shares are approximate.", "A shell's centre is the mean energy of the middle 80% of its filled states, over all its element's atoms, and its marks are the means around their 10% and 90% points. Its count includes its share of the bonds, so a formally empty shell has one too.", "What a shell has below the lowest energy that is counted, as in the 2s bands of N, O and F, is left out, so its count can be short.", "Energies are from the valence-band top, and states are counted down to −12 eV, or −17 for K 3p. A shell may have gaps between its marks, so its centre is a mean and needn't be a level. Weight in a distant band can pull a mark far out, and the centre too.", "The shares of the highest filled and the lowest empty state are means over any states that are degenerate with them. Those within 0.3 eV can differ, since a flatter band nearby can outweigh that state.", "These states are calculated without spin–orbit coupling, which would split Au 5d.", "The remaining notes are on the crystal's structure and ground state.", "In an intermetallic compound, boride, carbide or silicide of a transition metal, the gap in r²SCAN can be too wide as well as too narrow."], "caution": "Some of these results are doubtful; see the notes after them.", "structure": {"cell": {"a": 9.825, "c": 17.966}, "sites": [["K", "6c", 0, 0, 0.3637], ["K", "18f", 0.0058, 0.2216, 0.083], ["Au", "18f", 0.0249, 0.4306, 0.9321], ["O", "3a", 0, 0, 0]], "relaxed_in": "r²SCAN", "starting_structure": "a calculated one from the Alexandria database"}, "values": {"filled_shells": {"K 3p": {"electrons_per_atom": 6.0, "centre_eV": -13.81, "lower_mark_eV": -14.3, "upper_mark_eV": -13.4}, "Au 5d": {"electrons_per_atom": 9.9, "centre_eV": -2.63, "lower_mark_eV": -3.2, "upper_mark_eV": -2.2}, "O 2p": {"electrons_per_atom": 5.4, "centre_eV": -0.13, "lower_mark_eV": -0.3, "upper_mark_eV": -0.1}}, "shares_within_0.3_eV_of_the_valence_band_top_percent": {"O 2p": 85, "Au 5d": 1, "the rest": 14}, "shares_within_0.3_eV_of_the_conduction_band_bottom_percent": {"Au 5d": 1, "the rest": 99}, "shares_of_the_highest_filled_state_percent": {"O 2p": 78, "Au 5d": 2, "the rest": 20}, "shares_of_the_lowest_empty_state_percent": {"Au 5d": 1, "the rest": 99}}, "ground_state": {"method": "r²SCAN", "program": "our DFT code", "energy_above_hull_meV_per_atom": 48, "magnetic_order": "none"}, "notes_on_the_results": {"notes": ["The highest energy at which K 3p holds most of the states is −13.07 eV, and the next band begins 9.15 eV above that.", "The rest of the states lies in shells that aren't named, such as most elements' outer s, or in no orbital, as between the atoms. At the conduction-band bottom it is so large that the named shells are a poor description. Most metals' empty p shells aren't projected on, so their neighbours' counts and shares take in part of that weight."]}, "run_times": {"this_property": ["Our DFT code, r²SCAN single point with density of states (15 atoms, 4×4×4 k-mesh, 8×8×8 k-mesh for the density of states): 50 s on 16 vCPUs (Intel Xeon)."]}}